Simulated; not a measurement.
{"formula": "Y2CTe", "space_group": "R-3m", "property": "orbital make-up of the electronic states", "method": {"name": "r²SCAN, with Löwdin's projections of the states", "program": "our DFT code", "known_error": "In our tests on 61 crystals, our DFT code and VASP agreed within 0.05 eV on a centre and 1 point on a share nine times in ten, but another choice of orbitals often changes a share by 10 to 60% of itself, and typically moves a centre by 0.1 eV, or by 0.3 for an early metal's d and 0.7 for a metal's p."}, "notes": ["Our DFT code projects the states on free atoms' orbitals, made orthogonal by Löwdin's method, and our own script averages over energy, so counts and shares are approximate.", "A shell's centre is the mean energy of the middle 80% of its filled states, over all its element's atoms, and its marks are the means around their 10% and 90% points. Its count includes its share of the bonds, so a formally empty shell has one too.", "Energies are from the Fermi level, and states are counted down to −17 eV. A shell may have gaps between its marks, so its centre is a mean and needn't be a level. Weight in a distant band can pull a mark far out, and the centre too.", "Densities of states are of both spins, and are converged to about 5%, except beside narrow peaks and in dips. Those at the Fermi level are averaged over about 0.1 eV, so beside a steep edge they take in its tail.", "The rest of the states lies in shells that aren't named, such as most elements' outer s, or in no orbital, as between the atoms. Most metals' empty p shells aren't projected on, so their neighbours' counts and shares take in part of that weight.", "The d shell of Y is wide enough to take in part of the neighbours' states, so its weight in the filled states and at the Fermi level can be too high.", "These states are calculated without spin–orbit coupling, which would split Te 5p."], "caution": "The crystal's structure or ground state is in some doubt; see the notes after the results.", "values": {"filled_shells": {"Y 4d": {"electrons_per_atom": 1.9, "centre_eV": null, "lower_mark_eV": null, "upper_mark_eV": -1.1}, "C 2p": {"electrons_per_atom": 3.4, "centre_eV": -1.54, "lower_mark_eV": -2.5, "upper_mark_eV": -1.0}, "Te 5s": {"electrons_per_atom": 1.6, "centre_eV": -11.49, "lower_mark_eV": -12.1, "upper_mark_eV": -10.3}, "Te 5p": {"electrons_per_atom": 4.6, "centre_eV": -3.06, "lower_mark_eV": null, "upper_mark_eV": -1.2}}, "states_at_the_fermi_level_per_eV_per_atom": 0.08, "mean_states_per_eV_per_atom_in_ranges_from_the_fermi_level": {"−1.5 to 0 eV": 0.64, "−0.3 to 0 eV": 0.059, "0 to 0.3 eV": 0.098, "0 to 1.5 eV": 0.27}, "shares_at_the_fermi_level_percent": {"Y 4d": 58, "Te 5p": 27, "C 2p": 12, "the rest": 3}, "states_at_the_fermi_level_per_eV_per_atom_of_its_element": {"Y 4d": 0.093, "C 2p": 0.037, "Te 5s": 0.0, "Te 5p": 0.087}}, "structure": {"cell": {"a": 3.854, "c": 20.909}, "sites": [["Y", "6c", 0, 0, 0.2706], ["C", "3a", 0, 0, 0], ["Te", "3b", 0, 0, 0.5]], "relaxed_in": "r²SCAN", "starting_structure": "a calculated one from the Alexandria database"}, "ground_state": {"method": "r²SCAN", "program": "our DFT code", "energy_above_hull_meV_per_atom": 6, "magnetic_order": "none"}, "notes_on_the_results": {"notes": ["Part of Y 4d lies far down, among the s bands, which pull its lower mark down to −9.1 eV, and can pull its centre too, which comes out at −2.82 eV, so neither is given as a value.", "Part of Te 5p lies far down, among the s bands, which pull its lower mark down to −4.5 eV, so that isn't given as a value.", "Within 1.5 eV of the Fermi level the density of states, per eV and atom and averaged over about 0.1 eV, is highest (1.88) at −1.25 eV. It stays above half of that from −1.53 to −1.02 eV, which reaches beyond those 1.5 eV. Within 1.5 eV of the Fermi level it is lowest (0.057) at −0.15 eV.", "The remaining notes are on the crystal's structure and ground state.", "The crystal lies 6 meV per atom above another structure of this formula, one from OQMD in space group P6_3/mmc."]}, "run_times": {"this_property": ["Our DFT code, r²SCAN single point with density of states (4 atoms, 11×11×11 k-mesh, 20×20×20 k-mesh for the density of states): 12 s on 16 vCPUs (AMD EPYC)."]}}